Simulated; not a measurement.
{"formula": "C12H17Cl3N2Pd", "space_group": "P-1", "property": "Bader charges", "method": {"name": "r²SCAN+rVV10, with Bader's analysis of the density", "program": "our DFT code", "known_error": "In our tests on over 100 crystals, our DFT code's and VASP's mean charges of an element differed by 0.01 e in the median, and by about 0.3 e at most, in perchlorates, where our DFT code's match a calculation with all the electrons."}, "notes": ["Sites are numbered by element in the order of the structure's list, and are given only where an element's atoms differ by 0.05 e or more.", "A Bader charge is not an oxidation state: in a salt it's usually smaller, and in an alloy it also counts how the atoms share the space.", "Our own script averages the atoms' charges, and gives any maximum of the density on a bond between two like atoms of a non-metal or metalloid to those atoms.", "The remaining notes are on the crystal's structure and ground state.", "In a crystal of molecules, the gap in r²SCAN+rVV10 was typically 35 to 45% narrower than by G₀W₀ in our tests."], "structure": {"cell": {"a": 7.578, "b": 10.366, "c": 10.493, "alpha": 116.05, "beta": 101.31, "gamma": 90.37}, "sites": [["N", "2i", 0.1504, 0.381, 0.2432], ["N", "2i", 0.2804, 0.6336, 0.2368], ["H", "2i", 0.0081, 0.33, 0.3714], ["H", "2i", 0.0912, 0.1809, 0.2391], ["H", "2i", 0.0409, 0.2965, 0.0194], ["H", "2i", 0.1013, 0.741, 0.8151], ["H", "2i", 0.1532, 0.546, 0.0166], ["H", "2i", 0.1907, 0.9585, 0.2652], ["H", "2i", 0.2146, 0.2028, 0.0678], ["H", "2i", 0.1964, 0.7733, 0.5164], ["H", "2i", 0.2715, 0.129, 0.5262], ["H", "2i", 0.2795, 0.9426, 0.7786], ["H", "2i", 0.2992, 0.4448, 0.456], ["H", "2i", 0.3089, 0.3276, 0.9406], ["H", "2i", 0.3832, 0.3017, 0.3189], ["H", "2i", 0.3892, 0.5894, 0.0543], ["H", "2i", 0.4202, 0.4809, 0.3437], ["H", "2i", 0.449, 0.3903, 0.116], ["H", "2i", 0.4679, 0.2731, 0.7297], ["Pd", "2i", 0.0483, 0.5804, 0.2756], ["C", "2i", 0.0281, 0.281, 0.2605], ["C", "2i", 0.1738, 0.311, 0.0901], ["C", "2i", 0.2824, 0.5442, 0.084], ["C", "2i", 0.3133, 0.39, 0.0567], ["C", "2i", 0.325, 0.4047, 0.3473], ["C", "2i", 0.3226, 0.0202, 0.3125], ["C", "2i", 0.3318, 0.8294, 0.5642], ["C", "2i", 0.3698, 0.1144, 0.4595], ["C", "2i", 0.377, 0.9243, 0.7112], ["C", "2i", 0.4212, 0.7205, 0.3206], ["C", "2i", 0.4505, 0.0011, 0.2292], ["C", "2i", 0.4569, 0.8101, 0.4767], ["Cl", "2i", 0.0491, 0.1997, 0.701], ["Cl", "2i", 0.2323, 0.4853, 0.7027], ["Cl", "2i", 0.3933, 0.8772, 0.0465]], "relaxed_in": "r²SCAN+rVV10", "starting_structure": "a measured one from the Crystallography Open Database"}, "values": {"mean_charges_e": {"N": -1.12, "H": 0.06, "Pd": 0.7, "C": 0.15, "Cl": -0.47}, "charges_of_unlike_sites_e": {"N1": -1.01, "N2": -1.22, "H1": 0.06, "H2": 0.02, "H3": 0.04, "H4": 0.06, "H5": 0.04, "H6": 0.11, "H7": 0.03, "H8": 0.09, "H9": 0.12, "H10": 0.08, "H11": 0.08, "H12": 0.06, "H13": 0.03, "H14": 0.05, "H15": 0.05, "H16": 0.04, "H17": 0.1, "C1": 0.28, "C2": 0.29, "C3": 0.34, "C4": 0.0, "C5": 0.26, "C6": 0.0, "C7": -0.02, "C8": -0.03, "C9": 0.02, "C10": 0.69, "C11": 0.01, "C12": 0.01, "Cl1": -0.56, "Cl2": -0.58, "Cl3": -0.25}, "mean_basin_volumes_Å3": {"N": 9.6, "H": 6.2, "Pd": 18.4, "C": 9.5, "Cl": 31.5}}, "ground_state": {"method": "r²SCAN+rVV10", "program": "our DFT code", "energy_above_hull_meV_per_atom": 196, "magnetic_order": "none"}, "notes_on_the_results": {"notes": ["The basins leave out 3% of the cell, where the density is under 0.001 electrons per bohr³.", "The remaining notes are on the crystal's structure and ground state.", "Its volume ends 6% smaller than in the measured structure from which it began. The calculation leaves out thermal and zero-point expansion."]}, "run_times": {"this_property": ["Our DFT code, r²SCAN+rVV10 single point with Bader charges (70 atoms, 60 k-points): 48 s on 16 vCPUs (Intel Xeon)."]}}